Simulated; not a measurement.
{"formula": "CuCl", "space_group": "F-43m", "property": "the optical frequencies, with the atoms that move in each", "method": {"name": "lattice dynamics at Γ, starting from the crystal as relaxed in PBE+D3", "program": "our DFT code", "run_in": "PBE+D3", "as_run": ["Our DFT code calculated the vibrations at Γ by perturbation theory in PBE+D3, for the relaxed crystal."], "in_general": "The harmonic frequencies at the zone centre of the primitive cell are calculated in the ground state's own method and magnetic order, for a metal or an insulator. They leave out the longitudinal shift, anharmonicity and the rest of the zone, so they can't show that a crystal is stable. Against 15 or more crystals' measurements, r²SCAN's and HSE06's highest frequency was typically 2 or 3% off, more if soft. Our DFT code gives the force constants, or VASP the forces on displaced atoms, from which our own scripts take them. The scripts impose the crystal's symmetry and the acoustic sum rule, and find the modes."}, "notes": ["Our DFT code calculated the vibrations at Γ by perturbation theory in PBE+D3, for the relaxed crystal."], "values": {"lowest_optical_vibration_at_Γ_in_cm⁻¹": 161, "highest_vibration_at_Γ_without_the_longitudinal_shift_in_cm⁻¹": 161}, "structure": {"cell": {"a": 5.336}, "sites": [["Cu", "4a", 0, 0, 0], ["Cl", "4c", 0.25, 0.25, 0.25]], "relaxed_in": "PBE+D3", "starting_structure": "a measured one from the Crystallography Open Database"}, "notes_on_the_results": {"notes": ["Optical vibrations at Γ in cm⁻¹: 161 (×3). Its kinetic energy is 64% Cl and 36% Cu. In a polar crystal these are the transverse frequencies.", "Each element's frequency in cm⁻¹, if one of its atoms moved in every primitive cell, all in step, with the other atoms held, as a root mean square over sites and directions: Cu 96 and Cl 129. That leaves out the forces between an atom and its own copies, the nearest 3.8 Å away, so an atom that moved alone could be far faster. The root mean square of all the frequencies at Γ, with the three acoustic ones as zero, is 114 cm⁻¹."]}, "run_times": {"this_calculation": ["Our DFT code, PBE+D3 DFPT Γ-point phonons with their ground state (2 atoms, 1,024 k-points): 17 s on 4 vCPUs (Intel Xeon)."]}}